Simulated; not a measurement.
{"formula": "SrNi4O8", "space_group": "R-3m", "property": "band gap and magnetic moments under pressure", "method": {"name": "r²SCAN+U (U = 2.4 eV on Ni), from cells of slightly less and more volume with the shape and atoms relaxed, at 0 K", "program": "dft", "known_error": "In our tests of r²SCAN on nine mostly stiff crystals without moments, the gap's dE/d ln V was on average 1.0 eV from the measured one and its dE/dP 7 meV per GPa, though a soft crystal's error per GPa can be many times that, and those tests say nothing of a magnet's slopes."}, "notes": ["The remaining notes are on the crystal's structure and ground state.", "In our tests on oxides of divalent Mn or Ni, the gap in r²SCAN with a U was mostly too narrow, by up to 1.8 eV.", "r²SCAN+U can choose the wrong magnetic order, or give one to a crystal that really has none."], "caution": "The crystal's structure or ground state is in some doubt; see the notes after the results.", "structure": {"cell": {"a": 5.667, "c": 17.921}, "sites": [["Sr", "3a", 0, 0, 0], ["Ni", "3b", 0, 0, 0.5], ["Ni", "9d", 0.5, 0, 0.5], ["O", "6c", 0, 0, 0.2199], ["O", "18h", 0.1562, 0.8438, 0.1114]], "relaxed_in": "r²SCAN+U (U = 2.4 eV on Ni)", "starting_structure": "a calculated one from the Materials Project"}, "values": {"gap_slope_with_pressure_meV_per_GPa": -13.9, "gap_slope_with_log_volume_eV": 1.35, "least_direct_gap_slope_with_log_volume_eV": 1.35, "log_moment_slope_with_log_volume": -0.13, "hydrostatic_bulk_modulus_GPa": 96.6}, "ground_state": {"method": "r²SCAN+U", "program": "dft", "energy_above_hull_meV_per_atom": 37, "band_gap_eV": 0.52, "magnetic_order": "antiferromagnetic"}, "notes_on_the_results": {"notes": ["With 2% less and more volume (steps of 0.02 in ln V), and the shape and atoms relaxed, in the same magnetic order, the pressure changes by +2.02 and −1.84 GPa, which is a bulk modulus of 96.6 GPa. Each 1% of volume changes a by 0.22% and c by 0.56%.", "The r²SCAN+U gap changes by −28 meV when squeezed and by +25 meV when stretched, so dE/d ln V is 1.35 eV and dE/dP is −13.9 meV per GPa.", "The gap stays direct, so the least direct gap has nearly the same slope.", "The integral of the spin density's size, which is 0.17 μB per atom, changes by +0.28% when squeezed and by −0.25% when stretched, so d ln m/d ln V is −0.13.", "The remaining notes are on the crystal's structure and ground state.", "Learned potentials relaxed some other structures of this formula and put them higher, and DFT didn't calculate them, so one may still be lower."]}, "run_times": {"this_property": ["r²SCAN+U relaxation in a fixed cell, 7 runs (26 atoms, 120 k-points, spin-polarised): from 71 s to 6.1 min (both of those: 3 steps) on 16 vCPUs, summing to 25 min.", "r²SCAN+U single point with band energies, 3 runs (26 atoms, 120 k-points, bands at 42 k-points, spin-polarised): 56 s to 2.7 min each on 16 vCPUs, summing to 4.7 min.", "Together these used 7.9 vCPU-hours."]}}